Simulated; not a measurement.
{"formula": "Ca6HfO8", "space_group": "Fm-3m", "property": "vacancy", "of": {"defect": "Hf vacancy", "charge": 0}, "method": {"name": "r²SCAN supercell, relaxed in a fixed cell", "program": "dft", "known_error": "In 25 pure metals the vacancy's energy was 0.3 eV from the measured one on average and up to 1.1 eV off, and five vacancies other than O's in compounds with a gap were 0.2 to 1.1 eV too low; no alloy or metallic compound was checked, and of magnetic compounds only two oxides, whose O vacancies were 0.3 and 0.9 eV too high."}, "notes": ["It is in a supercell of 90 atoms that repeats every 11.7 Å.", "In the compound the chemical potential of Hf is at most its element's, and wherever it is lower, the vacancy costs less by as much.", "Only the neutral defect was calculated, though in a crystal with a gap a charged one may cost less.", "The values leave out spin–orbit coupling.", "The remaining notes are on the crystal's structure and ground state.", "The gap in r²SCAN is typically 20 to 30% too narrow, by our tests."], "caution": "Some of these results are doubtful; see the notes after them.", "structure": {"cell": {"a": 9.529}, "sites": [["Ca", "24d", 0, 0.25, 0.25], ["Hf", "4a", 0, 0, 0], ["O", "8c", 0.25, 0.25, 0.25], ["O", "24e", 0.2202, 0, 0]], "relaxed_in": "r²SCAN", "starting_structure": "a calculated one from the Materials Project"}, "values": {"formation_energy_with_its_atom_put_in_its_element_eV": 16.49, "the_same_with_no_atom_moved_eV": 17.38, "element_as": "hcp Hf (space group P6_3/mmc)", "change_of_net_moment_muB": 4.0}, "ground_state": {"method": "r²SCAN", "program": "dft", "energy_above_hull_meV_per_atom": 12, "magnetic_order": "none"}, "notes_on_the_results": {"notes": ["Relaxing moves the nearest atoms: 6 O by 0.27 Å outwards.", "The crystal's gap in r²SCAN is 4.70 eV, and the vacancy leaves 1.0 electrons in it, about 0.6 eV above the valence band, and 2.0 empty states in it, about 0.7 eV above the valence band, and 2.0 empty states in it, about 1.1 eV above the valence band.", "Many real oxides, nitrides and halides trap a hole on one or two anions beside a cation's vacancy, and a functional without exact exchange tends to spread it. So such a vacancy's empty levels may lie much deeper in the gap, and nothing here shows that it is a shallow acceptor.", "A learned potential (PET-OMat) gave DFT its first guess. It also pushed the atoms around this vacancy to look for other minima, and the lowest that it reached in that way led DFT to a higher form. Four further starting structures for DFT had a new bond or two between the vacancy's anions, or one anion moved into the empty site. Those gave no clearly lower form. Also relaxed: the same site from a pushed guess, 0.21 eV higher (its largest move is O's 1.78 Å, its shortest new contact is O–O at 1.44 Å and its highest filled level lies about 0.8 eV above the valence band); the same site from a starting structure with an anion in the empty site, 0.32 eV higher (its largest move is O's 1.74 Å, its shortest new contact is O–O at 1.48 Å and its highest filled level lies about 0.9 eV above the valence band); the same site from a starting structure with bonded anions, 0.42 eV higher (its largest move is O's 0.76 Å, its shortest new contact is O–O at 1.47 Å and its highest filled level lies about 0.7 eV above the valence band); the same site from a starting structure with bonded anions, 1.43 eV higher; the same site from a starting structure with bonded anions, 1.55 eV higher."]}, "run_times": {"this_property": ["The learned potential PET-OMat, relaxations of a supercell with a vacancy (89 atoms, 1 defect position): 37 s on 16 vCPUs (AMD EPYC).", "r²SCAN relaxation in a fixed cell, 10 runs (5 k-points): from 24 s (90 atoms, 3 steps) to 2.7 min (89 atoms, spin-polarised, 8 steps) on 16 vCPUs, summing to 11 min.", "r²SCAN single point, 17 runs (89 atoms, spin-polarised): from 14 s to 90 s (both of those: 5 k-points) on 16 vCPUs, summing to 14 min.", "r²SCAN single point, 2 runs (15 atoms): 8 s (30 k-points) and 31 s (108 k-points) on 4 vCPUs (Intel Xeon).", "Together these used 6.8 vCPU-hours.", "Its runs, timed or not, include those on the perfect crystal, but not any shared ones behind its element's energy."]}}